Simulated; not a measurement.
{"formula": "ThRu", "space_group": "Cmcm", "property": "plasma frequency and Fermi velocity", "method": {"name": "r²SCAN", "program": "The DFT code and BoltzTraP2 26.3.1", "known_error": "In our tests on 28 metals, its plasma frequencies missed the measured ones by 13% in the median and were mostly too high, most of all in the magnets Fe and FeSn, at 1.7 and 2.6 times the measured."}, "notes": ["BoltzTraP2 interpolated the bands from 2508 irreducible k-points. The sums over the Fermi surface are at 300 K, without spin–orbit coupling. The plasma frequency is Drude's, unscreened. All electrons are taken to have one mean free path λ, which isn't calculated. Correlations that make electrons heavier are left out."], "structure": {"cell": {"a": 3.852, "b": 11.773, "c": 3.936}, "sites": [["Th", "4c", 0, 0.136, 0.25], ["Ru", "4c", 0, 0.4073, 0.25]], "relaxed_in": "r²SCAN", "starting_structure": "a calculated one from the Materials Project"}, "values": {"plasma_frequency_eV": 4.22, "rms_fermi_velocity_1e5_m_per_s": 5.12, "resistivity_times_mean_free_path_1e-16_ohm_m2": 15.3, "lowest_plasma_frequency_eV": 2.61, "highest_plasma_frequency_eV": 4.89, "resistivity_times_mean_free_path_along_best_axis_1e-16_ohm_m2": 11.1, "resistivity_times_mean_free_path_along_worst_axis_1e-16_ohm_m2": 34.6}, "ground_state": {"method": "r²SCAN", "program": "dft", "energy_above_hull_meV_per_atom": 0, "magnetic_order": "none"}, "notes_on_the_results": {"notes": ["The plasma frequency is 4.89 eV along c, 4.76 along a and 2.61 along b, with a root mean square of 4.22.", "The resistivity times λ is 11.1 × 10⁻¹⁶ Ω m² along c, 12.9 along a and 34.6 along b, with a harmonic mean of 15.3."]}, "run_times": {"this_property": ["r²SCAN single point with band energies, 5 runs (4 atoms, 480 k-points): from 12 s (bands at 149 k-points) to 17 s (bands at 320 k-points) on 4 vCPUs, summing to 74 s.", "r²SCAN single point with band energies, 3 runs (4 atoms, 480 k-points): from 10 s (bands at 961 k-points) to 11 s (bands at 1,254 k-points) on 16 vCPUs (AMD EPYC), summing to 31 s.", "BoltzTraP2, band interpolation and Boltzmann transport, 4 runs (4 atoms, 4 bands): from 7 s (149 irreducible k-points) to 32 s (2,508 irreducible k-points) on 4 vCPUs (AMD EPYC), summing to 56 s.", "Together these used 17 vCPU-minutes."]}}